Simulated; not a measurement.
{"formula": "Cs2LiTlCl6", "space_group": "Fm-3m", "property": "band gap", "method": {"name": "HSE06, without phonons or spin–orbit coupling, but for the values that name the coupling", "program": "dft", "known_error": "In our tests on 150 semiconductors to which it gave 1 to 4 eV, HSE06 missed the measured gap by 0.3 eV on average, and was up to about 1 eV too narrow in ionic ones."}, "notes": ["The change that spin–orbit coupling makes to the gap is from HSE06 made self-consistent with it."], "values": {"band_gap_eV": 2.89, "gap_type": "direct", "valence_top_at": "Γ", "conduction_bottom_at": "Γ", "least_direct_gap_eV": 2.89, "band_gap_with_spin_orbit_eV": 2.87, "least_direct_gap_with_spin_orbit_eV": 2.87}, "structure": {"cell": {"a": 10.329}, "sites": [["Cs", "8c", 0.25, 0.25, 0.25], ["Li", "4a", 0, 0, 0], ["Tl", "4b", 0.5, 0.5, 0.5], ["Cl", "24e", 0.2488, 0, 0]], "relaxed_in": "r²SCAN+rVV10", "starting_structure": "a calculated one from the Materials Project"}, "ground_state": {"method": "r²SCAN+rVV10", "program": "dft", "energy_above_hull_meV_per_atom": 0, "band_gap_eV": 2.06, "band_gap_with_spin_orbit_eV": 2.05, "magnetic_order": "none"}, "run_times": {"this_property": ["HSE06 single point, 2 runs (10 atoms): 6 s (16 k-points) and 10 s (4×4×4 k-mesh) on 16 vCPUs (AMD EPYC).", "HSE06+SOC single point (10 atoms, 16 k-points): 25 s on 16 vCPUs (AMD EPYC).", "Together these used 11 vCPU-minutes."]}}